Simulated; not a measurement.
{"material": "amorphous SiO₂/largely crystalline HfO₂ with an oxide layer of 75% Gd and 25% Ra", "family": "dipole layers between amorphous silica and largely crystalline hafnia", "design": {"dopant": "Gd", "codopant": "Ra", "share": 25}, "added_cations_1e14_per_cm2": {"Gd": 5.44, "Ra": 1.81}, "method": "Learned potentials made this structure. NEP89 quenched the two films, and PET-MAD relaxed them, and then, with every mass set to 25 u, melted the middle of the stack at 5000 K, held it at 3200 K for 4.5 ps, cooled it to 1400 K in 9 ps and then to 100 K, and relaxed it. r²SCAN in VASP at 420 eV (PAW, Γ point, dipole correction) then relaxed it for up to 12 steps, towards 0.12 eV/Å. Atoms tagged 0 stayed where the potentials put them, and those tagged 2 moved as one body. A threshold shift is the vacuum step of a blank, which is the same stack with a layer of HfO₂, less this stack's. The learned potential is poor for open 4f shells, so it melted Y in place of Gd, and only the DFT relaxation tells the two apart. There Gd is trivalent, with its 4f electrons held in the core, so their levels are left out of the gap. Our DFT code has no PAW file of Eu, Gd or Yb with 4f in the core, so VASP calculated these cells. The undoped ones are our DFT code's.", "check_against_measurements": "This method missed its check: for six elements, differences between mean shifts were 0.32 V off, where 0.25 was allowed and predicting no change gives 0.44. That supports a large change's direction, and not its size. The other quantities are unchecked. Measured with Gd alone, in other stacks: about −0.35 V from a cap of unknown dose, though +0.11 V without the gate's silicon overlayer (Caraveo-Frescas et al., Applied Physics Letters, 2012). No measured shift was compared for Ra.", "limits": "There is no silicon channel, gate metal or fixed charge, and the layer was put at the interface by hand. The potentials have no explicit long-range electrostatics. PET-MAD's energies favour large dipoles more than r²SCAN's do, so it probably exaggerates differences between layers. The slab's free faces can set its gap. The melt's height is fixed by an assumed volume for each oxide, which the added thickness mostly repeats.", "note": "This is one small glass. Its step scatters from glass to glass by 0.6 to 1.2 V, depending on the layer, so only the mean of many is a prediction. A state's shares are of its weight inside VASP's PAW spheres, and another division would give other shares.", "zero_of_the_shifts": "The blank only adds HfO₂ to HfO₂, which should shift nothing, yet its vacuum step lies 0.26 ± 0.05 V from that of the stack with no layer, for an unknown cause. So the zero of these shifts is unsure by about that much, and those from the blank were mostly more negative than the measured ones.", "threshold_shift_of_all_cells_V": {"mean": -0.665, "standard_error": 0.073, "cells": 128, "mean_from_the_stack_with_no_layer": -0.4}, "r2SCAN": {"vacuum_step_hafnia_less_silica_eV": 0.33, "slab_gap_eV": 3.299, "highest_filled_state_shares": {"O": 0.89, "Si": 0.0, "Hf": 0.04, "Gd": 0.06, "Ra": 0.0}, "lowest_empty_state_shares": {"O": 0.5, "Si": 0.29, "Hf": 0.0, "Gd": 0.2, "Ra": 0.01}, "threshold_shift_V": -1.126, "largest_force_left_eV_per_angstrom": 0.08, "dopants": {"Gd": {"effective_coordination_number": 5.09, "oxygen_bond_angstrom": 2.266, "share_of_its_oxygens_on_Si": 0.32, "share_of_its_oxygens_on_Hf": 0.64}, "Ra": {"effective_coordination_number": 4.37, "oxygen_bond_angstrom": 2.733, "share_of_its_oxygens_on_Si": 0.33, "share_of_its_oxygens_on_Hf": 0.56}}, "Si_O_Si_bridges": 44, "oxygens_on_one_Si": 8, "O_O_bonds": 0}, "structure_from_the_learned_potentials": {"cell_angstrom": [10.5, 10.5, 30.0], "elements": "O Si O O Si O O O Si O O O Si Si O O Si O O Si Si Si O O O O O O O Si Si O O Si O Si Si O Si O O O O O O O Si O O Si O Si O Si O Si O O O Si O O O Si O O Si Si O O O O O O Hf O O Hf O Hf O Hf O O Hf O O O O O O Hf O O Hf Hf O O Hf O Hf O O O O O O Hf Hf Hf O Hf O Hf Hf O Hf O O O O Hf O O O Hf Hf O O Hf O O O Hf O O Hf O O O Hf O O O O O O O Gd Gd O Ra Gd O O O O O Ra Gd Gd O Gd", "tags": "1110100111100111100000000110110111001101000010001111101001101001000010112221222212112121221121211111221121111122211211221122122112221211122212211111111111111111111", "positions_angstrom": [[0.269, 8.571, 12.642], [6.554, 4.811, 14.685], [5.946, 6.145, 9.466], [5.727, 4.44, 7.58], [4.043, 8.247, 11.866], [9.86, 3.636, 6.18], [4.069, 10.345, 7.919], [7.779, 7.547, 10.734], [0.718, 1.717, 12.111], [6.878, 4.01, 10.061], [5.232, 7.515, 12.659], [3.89, 1.062, 5.576], [5.192, 7.603, 6.364], [6.103, 1.238, 11.154], [0.932, 4.746, 10.273], [3.222, 5.746, 9.409], [1.618, 6.031, 9.504], [2.062, 2.992, 5.929], [9.553, 6.292, 6.338], [6.739, 4.906, 8.738], [4.602, 10.347, 6.374], [10.162, 10.208, 6.806], [0.714, 2.523, 8.116], [4.682, 3.587, 5.492], [3.867, 2.398, 7.835], [6.552, 3.481, 15.585], [2.292, 1.529, 12.538], [0.279, 1.008, 6.009], [8.944, 2.38, 9.442], [8.447, 8.599, 9.724], [3.622, 2.554, 6.215], [1.278, 7.305, 10.467], [4.69, 1.914, 11.782], [9.549, 9.665, 12.407], [6.201, 0.14, 6.541], [4.479, 6.776, 9.208], [1.157, 7.362, 12.087], [0.614, 1.55, 10.526], [4.22, 1.172, 8.861], [3.129, 0.929, 10.039], [7.399, 4.626, 5.604], [4.439, 8.884, 5.666], [8.222, 4.952, 8.051], [5.248, 6.187, 5.57], [5.701, 1.304, 9.552], [1.017, 6.368, 8.046], [5.783, 4.693, 5.987], [9.318, 7.638, 8.674], [0.39, 5.96, 12.534], [0.104, 4.617, 11.668], [3.682, 9.823, 12.091], [3.463, 0.84, 11.62], [10.227, 0.652, 12.761], [8.778, 4.847, 6.504], [6.301, 10.358, 11.867], [7.301, 9.563, 7.044], [8.658, 9.953, 6.265], [0.495, 3.287, 12.543], [2.702, 7.544, 12.583], [10.303, 7.266, 7.43], [7.424, 2.131, 11.574], [10.142, 0.188, 8.36], [4.367, 7.405, 7.735], [8.155, 3.167, 10.592], [7.586, 9.566, 8.646], [0.325, 8.695, 6.776], [10.347, 1.604, 9.128], [0.586, 2.57, 6.501], [9.015, 4.357, 11.331], [6.732, 8.081, 6.641], [9.223, 9.63, 10.789], [4.228, 7.955, 10.289], [8.746, 9.435, 22.493], [5.247, 6.713, 22.693], [1.748, 8.187, 24.078], [7.24, 8.127, 20.443], [3.489, 1.791, 24.502], [10.494, 0.35, 22.972], [5.24, 4.183, 22.496], [10.494, 5.599, 22.979], [8.648, 5.702, 18.942], [5.249, 8.186, 24.083], [3.477, 5.202, 20.763], [10.49, 0.13, 20.888], [6.995, 0.349, 22.98], [5.093, 2.464, 18.402], [6.993, 1.788, 24.507], [6.932, 5.358, 20.875], [10.497, 9.482, 24.446], [1.745, 6.712, 22.691], [5.406, 8.955, 15.016], [8.745, 4.065, 20.286], [1.743, 1.463, 22.686], [5.303, 10.351, 18.86], [8.741, 2.935, 24.083], [1.575, 9.246, 20.361], [4.885, 7.573, 19.727], [3.472, 10.262, 20.71], [5.438, 9.264, 20.481], [7.024, 2.903, 20.314], [1.741, 2.934, 24.08], [7.0, 9.482, 24.456], [1.726, 2.473, 18.667], [8.95, 0.077, 18.757], [3.496, 7.042, 24.502], [6.506, 0.528, 16.477], [3.545, 2.637, 20.452], [5.234, 3.876, 20.274], [0.019, 1.465, 19.216], [5.054, 2.122, 16.266], [10.493, 1.788, 24.503], [3.495, 5.599, 22.977], [8.746, 6.713, 22.692], [3.423, 1.149, 18.919], [1.839, 3.888, 20.34], [8.744, 1.466, 22.69], [0.175, 6.503, 18.987], [1.971, 7.593, 19.417], [3.499, 9.485, 24.454], [10.498, 7.04, 24.507], [0.026, 2.823, 20.676], [8.725, 9.463, 20.407], [5.252, 9.433, 22.497], [5.245, 1.462, 22.694], [5.416, 5.166, 18.715], [8.748, 8.186, 24.08], [6.994, 5.598, 22.981], [0.05, 5.334, 20.775], [1.668, 5.07, 18.644], [3.494, 0.349, 22.976], [6.984, 4.231, 24.457], [1.751, 9.434, 22.493], [1.603, 0.005, 18.856], [5.241, 2.937, 24.082], [7.028, 0.167, 20.838], [10.19, 8.171, 20.078], [6.773, 6.616, 19.158], [8.735, 4.185, 22.499], [6.998, 7.039, 24.508], [1.741, 4.184, 22.497], [5.143, 9.318, 16.968], [10.486, 4.231, 24.453], [3.49, 4.234, 24.454], [5.003, 1.577, 14.325], [3.435, 3.159, 15.81], [5.933, 6.053, 15.518], [7.901, 5.487, 13.967], [9.036, 2.759, 18.619], [3.533, 6.38, 18.583], [3.815, 3.406, 13.7], [3.816, 7.746, 16.84], [8.473, 7.571, 15.716], [7.126, 1.379, 18.707], [6.693, 8.04, 17.655], [5.625, 4.62, 13.29], [3.81, 0.529, 16.991], [8.444, 9.422, 13.536], [0.001, 6.62, 17.038], [1.081, 4.32, 16.054], [6.892, 6.147, 12.053], [6.468, 0.02, 14.097], [2.832, 5.276, 14.347], [4.158, 6.962, 14.776]]}, "structure_after_r2SCAN": {"cell_angstrom": [10.5, 10.5, 30.0], "elements": "O Si O O Si O O O Si O O O Si Si O O Si O O Si Si Si O O O O O O O Si Si O O Si O Si Si O Si O O O O O O O Si O O Si O Si O Si O Si O O O Si O O O Si O O Si Si O O O O O O Hf O O Hf O Hf O Hf O O Hf O O O O O O Hf O O Hf Hf O O Hf O Hf O O O O O O Hf Hf Hf O Hf O Hf Hf O Hf O O O O Hf O O O Hf Hf O O Hf O O O Hf O O Hf O O O Hf O O O O O O O Gd Gd O Ra Gd O O O O O Ra Gd Gd O Gd", "tags": "1110100111100111100000000110110111001101000010001111101001101001000010112221222212112121221121211111221121111122211211221122122112221211122212211111111111111111111", "positions_angstrom": [[0.459, 8.597, 12.571], [6.738, 4.593, 14.678], [5.946, 6.144, 9.438], [5.727, 4.44, 7.58], [4.098, 8.154, 11.874], [9.86, 3.636, 6.18], [4.069, 10.345, 7.919], [7.79, 7.516, 10.702], [0.752, 1.666, 12.101], [6.906, 4.018, 10.062], [5.298, 7.4, 12.612], [3.89, 1.062, 5.576], [5.192, 7.603, 6.364], [6.142, 1.151, 11.116], [0.95, 4.704, 10.249], [3.24, 5.716, 9.383], [1.634, 5.993, 9.489], [2.062, 2.992, 5.929], [9.553, 6.292, 6.338], [6.739, 4.906, 8.738], [4.602, 10.347, 6.374], [10.162, 10.208, 6.806], [0.714, 2.523, 8.116], [4.682, 3.587, 5.492], [3.867, 2.398, 7.835], [6.834, 3.187, 15.455], [2.31, 1.406, 12.531], [0.279, 1.008, 6.009], [8.938, 2.368, 9.416], [8.449, 8.59, 9.725], [3.622, 2.554, 6.215], [1.32, 7.273, 10.435], [4.746, 1.785, 11.802], [9.662, 9.588, 12.361], [6.201, 0.14, 6.541], [4.479, 6.776, 9.208], [1.234, 7.306, 12.055], [0.625, 1.528, 10.513], [4.22, 1.172, 8.861], [3.163, 0.877, 10.058], [7.399, 4.626, 5.604], [4.439, 8.884, 5.666], [8.222, 4.952, 8.051], [5.248, 6.187, 5.57], [5.709, 1.335, 9.521], [1.017, 6.368, 8.046], [5.783, 4.693, 5.987], [9.318, 7.638, 8.674], [0.413, 5.937, 12.491], [0.147, 4.566, 11.668], [3.725, 9.722, 12.125], [3.506, 0.733, 11.642], [10.234, 0.615, 12.748], [8.778, 4.847, 6.504], [6.388, 10.228, 11.71], [7.301, 9.563, 7.044], [8.658, 9.953, 6.265], [0.566, 3.237, 12.523], [2.779, 7.394, 12.554], [10.303, 7.266, 7.43], [7.428, 2.087, 11.551], [10.142, 0.188, 8.36], [4.367, 7.405, 7.735], [8.16, 3.136, 10.591], [7.586, 9.566, 8.646], [0.325, 8.695, 6.776], [10.347, 1.604, 9.128], [0.586, 2.57, 6.501], [9.058, 4.289, 11.333], [6.732, 8.081, 6.641], [9.298, 9.584, 10.755], [4.233, 7.951, 10.276], [9.216, 9.008, 22.385], [5.716, 6.285, 22.584], [2.217, 7.759, 23.97], [7.718, 7.752, 20.31], [3.958, 1.364, 24.394], [10.963, -0.077, 22.864], [5.71, 3.756, 22.388], [10.963, 5.172, 22.871], [9.103, 5.322, 18.864], [5.719, 7.759, 23.975], [3.949, 4.786, 20.657], [10.947, -0.257, 20.797], [7.464, -0.079, 22.871], [5.503, 2.122, 18.366], [7.462, 1.361, 24.399], [7.394, 4.974, 20.779], [10.966, 9.054, 24.337], [2.214, 6.285, 22.582], [5.738, 8.644, 14.974], [9.207, 3.688, 20.188], [2.213, 1.035, 22.578], [5.729, 9.984, 18.789], [9.21, 2.508, 23.975], [2.029, 8.847, 20.278], [5.352, 7.166, 19.642], [3.937, 9.861, 20.633], [5.909, 8.855, 20.384], [7.497, 2.535, 20.205], [2.211, 2.507, 23.972], [7.47, 9.055, 24.348], [2.184, 2.084, 18.628], [9.43, -0.294, 18.669], [3.966, 6.615, 24.394], [6.853, 0.263, 16.367], [3.994, 2.237, 20.404], [5.688, 3.484, 20.186], [0.481, 1.082, 19.152], [5.335, 1.855, 16.247], [10.963, 1.36, 24.395], [3.964, 5.172, 22.869], [9.215, 6.286, 22.583], [3.864, 0.761, 18.91], [2.295, 3.496, 20.265], [9.213, 1.038, 22.582], [0.633, 6.146, 18.946], [2.44, 7.189, 19.379], [3.968, 9.057, 24.346], [10.968, 6.613, 24.398], [0.467, 2.436, 20.596], [9.186, 9.093, 20.318], [5.722, 9.006, 22.389], [5.714, 1.034, 22.585], [5.901, 4.767, 18.636], [9.217, 7.759, 23.972], [7.464, 5.17, 22.872], [0.49, 4.943, 20.705], [2.078, 4.687, 18.606], [3.964, -0.079, 22.868], [7.454, 3.803, 24.349], [2.22, 9.006, 22.385], [2.062, -0.38, 18.795], [5.71, 2.509, 23.974], [7.489, -0.235, 20.732], [10.655, 7.818, 19.983], [7.231, 6.223, 19.073], [9.205, 3.758, 22.391], [7.468, 6.611, 24.4], [2.211, 3.756, 22.388], [5.549, 8.991, 16.924], [10.956, 3.803, 24.345], [3.959, 3.806, 24.346], [5.116, 1.309, 14.327], [3.78, 3.004, 15.91], [6.04, 5.725, 15.596], [8.043, 5.343, 13.961], [9.54, 2.406, 18.501], [3.988, 5.969, 18.436], [3.968, 3.238, 13.757], [4.136, 7.549, 16.832], [8.87, 7.347, 15.707], [7.581, 1.019, 18.578], [7.074, 7.698, 17.586], [5.755, 4.488, 13.295], [4.206, 0.223, 16.959], [8.59, 9.195, 13.458], [0.422, 6.313, 17.021], [1.267, 3.885, 16.206], [7.015, 6.066, 12.101], [6.65, -0.211, 14.038], [2.933, 5.053, 14.36], [4.316, 6.718, 14.772]]}, "run_times": ["melt and quench of 2 cells with the learned potential PET-MAD, 64 runs (163 atoms): 2,218 to 5,334 s each on 4 vCPUs (AMD EPYC, Intel Xeon).", "r²SCAN relaxation in VASP, 128 runs (163 atoms): 1,166 to 4,806 s each on 16 vCPUs (AMD EPYC, Intel Xeon).", "HSE06 single point in VASP, 4 runs (163 atoms): 1,309 to 2,585 s each on 16 vCPUs (AMD EPYC, Intel Xeon)."]}